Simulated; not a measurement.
{"material": "amorphous Ga₂O₃ on GaN", "family": "amorphous insulators on GaN and silicon carbide", "design": {"channel": "GaN", "host": "Ga", "guest": null, "share": 0.1, "nitrogen": 0}, "what": "one cell of amorphous Ga₂O₃", "formula": "Ga50O75", "method": "Quenched from the melt with the learned potential PET-MAD, which also gave the vibrations, and relaxed with its cell in r²SCAN (our DFT code). The gap with vibrations is from one snapshot, so its difference from the gap at rest is noisy. A gap is at Γ. It passes over one filled level for every 20 anions, and up to as many empty ones that are spread over fewer than ten atoms. The optical permittivity is from r²SCAN in VASP.", "check_against_measurements": {"summary": "Barriers for holes were compared with 18 photoemission values from three groups, mostly of simple oxides on GaN. A change of insulator within one group's values was 0.63 eV off, against 1.03 eV for predicting no change, but among the metal oxides alone it was hardly better than predicting no change. Barriers for electrons failed the same check (1.6 eV off, no better than no change), and oxynitrides, the interface's own dipole and the other properties are unchecked.", "properties": {"barrier for holes": {"bar": "missed, with an error in a change of 0.63 eV, where 0.5 was allowed and predicting no change gives 1.03", "least_change_taken_as_resolved": "0.65 eV"}}, "failed": {"barrier for electrons": "an error in a change of 1.63 eV, against a bar of 0.50 and 1.60 for predicting no change"}}, "caveats": ["The hybrid's gaps of these glasses can miss those of real films by about 2 eV either way. Silica's is 9.9 eV against a measured 8.9 (Afanas'ev and Stesmans, 2000), and MgO's barriers on GaN are 2.3 eV for holes and 0.1 for electrons, against a measured 1.2 and 2.8 (Supardan and colleagues, 2019)."], "caution": "Some of these results are doubtful; see the notes after them.", "quench_ps": 14.7, "partly_crystallised": false, "density_g_cm3": 4.943, "optical_permittivity_zz": 3.362, "gap_ev": {"r2scan": 2.583, "hse06": 3.745, "dielectric_dependent_pbe0": 4.963, "dielectric_dependent_pbe0_with_vibrations": 4.794}, "cations": {"Ga": {"anions_around": 4.46, "median_bond_angstrom": 1.881}}, "largest_force_left_ev_angstrom": 0.02, "structure_from_learned_potential": {"lattice_angstrom": [[11.63, 0.0, 0.0], [0.0, 11.63, 0.0], [0.0, 0.0, 11.63]], "sites_fractional": [["O", 0.1463, 0.5059, 0.0805], ["O", 0.1904, 0.2816, 0.1891], ["O", 0.3438, 0.5926, 0.4683], ["O", 0.7751, 0.2978, 0.2831], ["Ga", 0.867, 0.0808, 0.753], ["O", 0.3889, 0.5414, 0.9806], ["Ga", 0.4584, 0.3934, 0.9755], ["O", 0.5389, 0.172, 0.839], ["Ga", 0.6343, 0.4638, 0.501], ["O", 0.4119, 0.3499, 0.8316], ["O", 0.8193, 0.1444, 0.8954], ["O", 0.763, 0.3165, 0.0477], ["Ga", 0.2241, 0.5734, 0.5846], ["O", 0.2373, 0.6367, 0.74], ["Ga", 0.1132, 0.7898, 0.075], ["O", 0.0005, 0.9952, 0.8288], ["Ga", 0.936, 0.8481, 0.799], ["Ga", 0.7268, 0.6987, 0.4357], ["Ga", 0.5054, 0.9185, 0.8316], ["Ga", 0.2934, 0.0315, 0.6729], ["Ga", 0.5391, 0.055, 0.1815], ["Ga", 0.0213, 0.4767, 0.9929], ["Ga", 0.9271, 0.0501, 0.4908], ["Ga", 0.0319, 0.41, 0.7297], ["O", 0.8239, 0.8107, 0.3442], ["Ga", 0.4453, 0.4432, 0.7107], ["Ga", 0.4983, 0.8006, 0.2517], ["O", 0.7801, 0.068, 0.4172], ["Ga", 0.7169, 0.9289, 0.3742], ["O", 0.508, 0.3343, 0.1199], ["O", 0.3305, 0.0762, 0.4176], ["Ga", 0.6546, 0.2656, 0.1629], ["O", 0.6381, 0.1239, 0.0766], ["O", 0.4238, 0.9089, 0.1527], ["Ga", 0.3211, 0.7701, 0.7401], ["O", 0.6825, 0.8511, 0.5096], ["Ga", 0.1683, 0.1076, 0.4305], ["Ga", 0.9008, 0.6947, 0.0076], ["O", 0.6041, 0.934, 0.2653], ["O", 0.3651, 0.19, 0.628], ["O", 0.3247, 0.4678, 0.2131], ["O", 0.8823, 0.3814, 0.7072], ["Ga", 0.9047, 0.8086, 0.2119], ["Ga", 0.6618, 0.1095, 0.9205], ["O", 0.555, 0.1505, 0.5144], ["O", 0.49, 0.5938, 0.7574], ["O", 0.9065, 0.1519, 0.6152], ["O", 0.0106, 0.1311, 0.3776], ["O", 0.3064, 0.436, 0.6282], ["O", 0.828, 0.759, 0.8742], ["O", 0.1308, 0.2951, 0.7604], ["Ga", 0.0649, 0.0544, 0.1665], ["Ga", 0.3665, 0.4687, 0.3709], ["O", 0.9822, 0.9088, 0.5027], ["O", 0.6077, 0.8174, 0.7387], ["O", 0.7762, 0.5444, 0.4061], ["O", 0.4621, 0.6536, 0.1879], ["O", 0.2218, 0.8905, 0.7279], ["O", 0.9369, 0.1567, 0.1594], ["Ga", 0.8925, 0.225, 0.0189], ["O", 0.7117, 0.5114, 0.1795], ["Ga", 0.1659, 0.2589, 0.0312], ["Ga", 0.1423, 0.4342, 0.222], ["Ga", 0.5836, 0.5731, 0.2527], ["O", 0.1955, 0.9051, 0.9872], ["Ga", 0.2422, 0.2916, 0.6551], ["O", 0.7222, 0.3206, 0.5035], ["O", 0.2625, 0.7375, 0.0984], ["Ga", 0.1047, 0.8638, 0.5912], ["O", 0.2546, 0.1066, 0.8143], ["O", 0.542, 0.3916, 0.6043], ["O", 0.3754, 0.3086, 0.3616], ["O", 0.611, 0.7113, 0.3281], ["O", 0.6468, 0.9518, 0.9089], ["O", 0.9952, 0.692, 0.1479], ["O", 0.0199, 0.3175, 0.9844], ["Ga", 0.6769, 0.1968, 0.4158], ["O", 0.5951, 0.7192, 0.9965], ["Ga", 0.3264, 0.594, 0.1157], ["Ga", 0.0898, 0.3866, 0.4719], ["Ga", 0.9341, 0.2509, 0.2957], ["Ga", 0.6953, 0.919, 0.6527], ["O", 0.1733, 0.4696, 0.3715], ["O", 0.5369, 0.4761, 0.3681], ["O", 0.6009, 0.4795, 0.9405], ["Ga", 0.3472, 0.8709, 0.0152], ["Ga", 0.0946, 0.6635, 0.801], ["O", 0.971, 0.4028, 0.2304], ["Ga", 0.7066, 0.8174, 0.962], ["O", 0.3782, 0.846, 0.354], ["O", 0.6511, 0.6203, 0.5592], ["Ga", 0.144, 0.0189, 0.8908], ["O", 0.9429, 0.3404, 0.444], ["O", 0.188, 0.7394, 0.5277], ["O", 0.4517, 0.997, 0.699], ["Ga", 0.385, 0.1569, 0.8983], ["Ga", 0.5121, 0.6212, 0.9139], ["O", 0.8729, 0.5376, 0.9998], ["Ga", 0.7306, 0.4715, 0.0238], ["O", 0.6863, 0.0735, 0.6963], ["O", 0.8431, 0.9301, 0.7017], ["Ga", 0.8594, 0.3046, 0.5778], ["O", 0.0851, 0.4907, 0.5947], ["O", 0.1141, 0.1104, 0.0221], ["Ga", 0.8266, 0.4558, 0.2872], ["O", 0.4064, 0.7901, 0.8762], ["Ga", 0.5392, 0.1367, 0.6756], ["O", 0.3246, 0.2598, 0.0091], ["O", 0.1729, 0.0179, 0.566], ["O", 0.5913, 0.1787, 0.2849], ["Ga", 0.3644, 0.2783, 0.1962], ["O", 0.0436, 0.7394, 0.9337], ["O", 0.4204, 0.0039, 0.9451], ["Ga", 0.5521, 0.6965, 0.6517], ["Ga", 0.3292, 0.9918, 0.2788], ["O", 0.174, 0.2558, 0.5089], ["O", 0.8012, 0.7968, 0.0898], ["O", 0.0235, 0.7622, 0.7005], ["Ga", 0.4124, 0.1997, 0.468], ["O", 0.0466, 0.5211, 0.8421], ["O", 0.0149, 0.9064, 0.1481], ["O", 0.4148, 0.7672, 0.6086], ["O", 0.3921, 0.1175, 0.1915], ["O", 0.1742, 0.0248, 0.2772], ["Ga", 0.3336, 0.7532, 0.4691]]}, "structure_after_r2scan": {"lattice_angstrom": [[11.607, 0.212, -0.219], [0.212, 11.864, 0.059], [-0.219, 0.059, 11.439]], "sites_fractional": [["O", 0.138, 0.5142, 0.078], ["O", 0.2013, 0.2925, 0.1638], ["O", 0.3459, 0.5906, 0.4682], ["O", 0.7829, 0.3098, 0.2743], ["Ga", 0.8567, 0.0761, 0.7536], ["O", 0.3839, 0.538, 0.9753], ["Ga", 0.4567, 0.3899, 0.97], ["O", 0.5235, 0.1619, 0.8499], ["Ga", 0.6523, 0.4688, 0.4946], ["O", 0.4223, 0.3658, 0.8135], ["O", 0.812, 0.1428, 0.8956], ["O", 0.7571, 0.3277, 0.039], ["Ga", 0.2252, 0.567, 0.5801], ["O", 0.2367, 0.6294, 0.7401], ["Ga", 0.1065, 0.7962, 0.0778], ["O", 0.993, 0.9911, 0.8284], ["Ga", 0.9347, 0.8459, 0.7978], ["Ga", 0.7298, 0.6993, 0.4353], ["Ga", 0.5, 0.9091, 0.8333], ["Ga", 0.2847, 0.0223, 0.6753], ["Ga", 0.5518, 0.0716, 0.1941], ["Ga", 0.0117, 0.4803, 0.9915], ["Ga", 0.9225, 0.0447, 0.492], ["Ga", 0.0457, 0.409, 0.7389], ["O", 0.8197, 0.8111, 0.3483], ["Ga", 0.4672, 0.4622, 0.6971], ["Ga", 0.4901, 0.8016, 0.254], ["O", 0.7663, 0.0624, 0.4325], ["Ga", 0.7108, 0.9275, 0.3808], ["O", 0.5057, 0.3333, 0.1185], ["O", 0.3341, 0.0692, 0.4178], ["Ga", 0.6616, 0.2735, 0.1623], ["O", 0.6455, 0.1292, 0.0814], ["O", 0.4061, 0.9036, 0.156], ["Ga", 0.3241, 0.756, 0.7391], ["O", 0.6709, 0.8497, 0.5127], ["Ga", 0.1645, 0.0954, 0.4218], ["Ga", 0.9006, 0.6986, 0.0119], ["O", 0.5946, 0.9385, 0.2693], ["O", 0.3587, 0.1922, 0.6482], ["O", 0.3239, 0.4766, 0.2128], ["O", 0.9043, 0.3602, 0.7124], ["Ga", 0.9041, 0.8174, 0.217], ["Ga", 0.6592, 0.1023, 0.924], ["O", 0.5328, 0.1674, 0.5237], ["O", 0.4884, 0.607, 0.7513], ["O", 0.9051, 0.1435, 0.618], ["O", 0.0014, 0.1228, 0.3776], ["O", 0.3223, 0.4338, 0.6205], ["O", 0.8274, 0.7643, 0.8733], ["O", 0.1643, 0.3205, 0.8105], ["Ga", 0.0609, 0.0603, 0.1529], ["Ga", 0.3719, 0.4684, 0.3704], ["O", 0.9807, 0.9047, 0.498], ["O", 0.6076, 0.8176, 0.7435], ["O", 0.7806, 0.5432, 0.4058], ["O", 0.4611, 0.66, 0.1747], ["O", 0.2228, 0.8788, 0.7273], ["O", 0.9368, 0.1662, 0.1532], ["Ga", 0.8854, 0.2359, 0.0114], ["O", 0.7091, 0.5174, 0.1763], ["Ga", 0.166, 0.2685, 0.9982], ["Ga", 0.1467, 0.4351, 0.2181], ["Ga", 0.5817, 0.5783, 0.2481], ["O", 0.1857, 0.911, 0.9959], ["Ga", 0.294, 0.3164, 0.7265], ["O", 0.7327, 0.3156, 0.4981], ["O", 0.2548, 0.7332, 0.0894], ["Ga", 0.1044, 0.856, 0.5904], ["O", 0.2461, 0.0958, 0.8153], ["O", 0.5781, 0.4087, 0.6137], ["O", 0.3858, 0.3114, 0.3573], ["O", 0.6109, 0.713, 0.3239], ["O", 0.6372, 0.9476, 0.9201], ["O", 0.9978, 0.7024, 0.1554], ["O", 0.008, 0.3261, 0.9757], ["Ga", 0.6605, 0.1929, 0.4386], ["O", 0.6232, 0.6877, 0.9863], ["Ga", 0.3228, 0.5939, 0.1099], ["Ga", 0.1101, 0.3701, 0.4734], ["Ga", 0.9363, 0.2533, 0.2953], ["Ga", 0.6865, 0.9201, 0.6551], ["O", 0.1801, 0.4628, 0.3739], ["O", 0.541, 0.4828, 0.3662], ["O", 0.5916, 0.4728, 0.9317], ["Ga", 0.3364, 0.8586, 0.0172], ["Ga", 0.0957, 0.6628, 0.803], ["O", 0.9774, 0.4049, 0.2314], ["Ga", 0.7029, 0.8111, 0.9603], ["O", 0.3728, 0.8417, 0.357], ["O", 0.6594, 0.626, 0.5592], ["Ga", 0.1344, 0.0196, 0.8917], ["O", 0.9596, 0.3319, 0.4478], ["O", 0.1841, 0.7309, 0.5247], ["O", 0.4444, 0.9914, 0.7001], ["Ga", 0.3794, 0.1294, 0.9136], ["Ga", 0.5062, 0.6186, 0.9149], ["O", 0.8665, 0.5472, 0.0034], ["Ga", 0.7234, 0.4846, 0.0179], ["O", 0.6735, 0.0701, 0.7047], ["O", 0.8373, 0.9296, 0.6963], ["Ga", 0.8726, 0.2965, 0.5758], ["O", 0.0988, 0.4721, 0.5987], ["O", 0.111, 0.1227, 0.0114], ["Ga", 0.8309, 0.4595, 0.281], ["O", 0.4087, 0.7779, 0.8831], ["Ga", 0.5213, 0.1326, 0.6823], ["O", 0.3297, 0.2576, 0.9874], ["O", 0.1706, 0.0081, 0.56], ["O", 0.6028, 0.189, 0.2888], ["Ga", 0.3676, 0.2776, 0.1937], ["O", 0.0415, 0.7422, 0.9331], ["O", 0.4116, 0.9824, 0.9472], ["Ga", 0.5584, 0.7036, 0.6464], ["Ga", 0.3331, 0.9954, 0.2738], ["O", 0.1981, 0.2388, 0.4823], ["O", 0.7989, 0.8, 0.0935], ["O", 0.022, 0.7615, 0.6981], ["Ga", 0.3729, 0.2073, 0.4772], ["O", 0.0353, 0.529, 0.8388], ["O", 0.0082, 0.9151, 0.1494], ["O", 0.4133, 0.7687, 0.6071], ["O", 0.399, 0.1191, 0.1867], ["O", 0.1765, 0.035, 0.2648], ["Ga", 0.3286, 0.7476, 0.467]]}, "notes_on_the_results": {"known_limit": "Against 12 measured cases on GaN and SiC, ten of this method's conduction edges were within about 0.8 eV, as often high as low. MgO's was about 3 eV too low, and that of an oxide of Al and Ti 1.5 eV too high. So a change in the barrier for electrons between insulators was no better than predicting none. "}, "run_times": ["r²SCAN and HSE06 on the channel's crystal in our DFT code (4 atoms): 11 s on 16 vCPUs (Intel Xeon).", "melt, quench and vibrations of the glass with PET-MAD, 6 runs (125 atoms): 2,142 to 2,286 s each on 4 vCPUs (AMD EPYC).", "r²SCAN relaxation of the glass in our DFT code, 6 runs (125 atoms): 135 to 645 s each on 16 vCPUs (AMD EPYC, Intel Xeon).", "levels of the glass in our DFT code, once with HSE06 and twice with dielectric-dependent PBE0, 6 runs (125 atoms): 434 to 827 s each on 16 vCPUs (AMD EPYC).", "melt and quench of the insulator on the channel with PET-MAD, 10 runs (307 atoms): 1,399 to 2,267 s each on 16 vCPUs (AMD EPYC).", "r²SCAN relaxation of the stack in our DFT code, 10 runs (397 atoms): 241 to 685 s each on 16 vCPUs (AMD EPYC, Intel Xeon)."]}